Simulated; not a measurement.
{"formula": "Cm(SO4)F", "space_group": "Pnma", "property": "electric field gradients and quadrupole couplings", "method": {"name": "r²SCAN", "program": "dft", "known_error": "In our tests on 74 crystals, none a known magnet or with a U, 83 quadrupole couplings lay typically 10% from the measured ones, but small ones can be far off, and in four salts with nearly degenerate d orbitals Fe's Mössbauer splittings were mostly 1.6 to 3 times too large."}, "notes": ["The gradients are for atoms at rest. Vzz is the tensor's principal value of largest size. A coupling is the size of eQVzz/h, for the isotope's tabulated quadrupole moment Q (Stone, IAEA, INDC(NDS)-0833, 2021). A site's number counts its element's sites in the structure's order.", "Spin–orbit coupling is left out, which can move the gradients at and beside Cm. In our tests it moved some heavy elements' by next to nothing, and Bi's in Bi₂Se₃ by over half.", "The gradients are those of the magnetic state, whose order, uneven filling of the orbitals or slight distortion can give a site a gradient or an asymmetry that the structure's symmetry forbids. Where it makes a site's atoms differ, the largest is given. An NQR line leaves out the hyperfine field of that order, which would split it.", "The remaining notes are on the crystal's structure and ground state.", "Nearly all the compounds of Cm from which the hull is built are copies of like elements' compounds, so a missing competing phase is likelier than usual.", "The gap in r²SCAN is typically 20 to 30% too narrow, by our tests.", "With spin–orbit coupling a gap in r²SCAN is usually too narrow, so it needn't be nearer the real one than the gap without.", "r²SCAN can choose the wrong magnetic order, or give one to a crystal that really has none."], "caution": "The crystal's structure or ground state is in some doubt; see the notes after the results.", "values": {"sites": {"Cm": {"Vzz_1e21_V_per_m2": null}, "S": {"Vzz_1e21_V_per_m2": 1.89, "asymmetry": 0.75, "isotope": "33S", "quadrupole_coupling_size_MHz": 3.17, "highest_NQR_line_MHz": 1.73}, "O1": {"Vzz_1e21_V_per_m2": 13.6, "asymmetry": 0.14, "Vzz_axis": "towards a neighbouring S", "isotope": "17O", "quadrupole_coupling_size_MHz": 8.44, "highest_NQR_line_MHz": 2.52}, "O2": {"Vzz_1e21_V_per_m2": 13.5, "asymmetry": 0.15, "Vzz_axis": "towards a neighbouring S", "isotope": "17O", "quadrupole_coupling_size_MHz": 8.38, "highest_NQR_line_MHz": 2.5}, "O3": {"Vzz_1e21_V_per_m2": 14.0, "asymmetry": 0.24, "Vzz_axis": "towards a neighbouring S", "isotope": "17O", "quadrupole_coupling_size_MHz": 8.64, "highest_NQR_line_MHz": 2.56}, "F": {"Vzz_1e21_V_per_m2": 5.17, "asymmetry": 0.66}}}, "structure": {"cell": {"a": 8.621, "b": 7.15, "c": 6.521}, "sites": [["Cm", "4c", 0.0559, 0.25, 0.1483], ["S", "4c", 0.4101, 0.25, 0.8128], ["O", "4c", 0.017, 0.25, 0.5141], ["O", "4c", 0.2482, 0.25, 0.8759], ["O", "8d", 0.0577, 0.5857, 0.1763], ["F", "4c", 0.294, 0.25, 0.3009]], "relaxed_in": "r²SCAN", "starting_structure": "a guess, made by putting other elements into another crystal's structure, with its cell estimated from like compounds, by learned potentials and a fit to DFT's volumes"}, "ground_state": {"method": "r²SCAN", "program": "dft", "energy_above_hull_meV_per_atom": 0, "magnetic_order": "antiferromagnetic"}, "notes_on_the_results": {"notes": ["In 10²¹ V/m², Vzz comes out as −27.4 (asymmetry 0.29) at Cm. That isn't given as a value, since the f shell may be partly filled, and this calculation can't be relied on for which of its orbitals are filled.", "By Löwdin's projections, O1's p orbital along the axis of Vzz holds 1.44 electrons, and the two across it 1.77 each on average; O2's p orbital along the axis of Vzz holds 1.44 electrons, and the two across it 1.77 each on average; O3's p orbital along the axis of Vzz holds 1.44 electrons, and the two across it 1.78 each on average. These counts move charge from anions to cations, so they compare only between sites with like neighbours, and to about 0.03 electron. In our tests such counts followed large changes of a gradient, but not always those of about 10%.", "The remaining notes are on the crystal's structure and ground state.", "In rougher runs, whose k-points may differ, another magnetic order lies only 1.3 meV per Cm above the one that is given, and has a gap in r²SCAN that is about 0.4 eV narrower."]}, "run_times": {"this_property": ["r²SCAN single point with electric field gradients (28 atoms, 96 k-points, spin-polarised): 60 s on 16 vCPUs (Intel Xeon).", "r²SCAN single point (28 atoms, 96 k-points, spin-polarised): 77 s on 16 vCPUs (Intel Xeon).", "Together these used 37 vCPU-minutes."]}}